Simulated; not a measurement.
{"formula": "PbSe", "space_group": "Fm-3m", "property": "point defect", "of": {"defect": "Bi on Pb's site"}, "method": {"name": "HSE06 supercell at one k-point, with the atoms relaxed from where r²SCAN+rVV10 left them after a search in PBEsol, and corrected for its size, with r²SCAN+rVV10's changes of energy in a larger supercell of 128 atoms", "program": "VASP 6.6.1, with our DFT code for the band gap and the permittivities, and pydefect 0.10.1 for the correction", "known_error": "Twenty donors' levels were 0.13 eV from measured ones on average, but the eight deeper than 0.1 eV were 0.3 off and the worst 1.2; those tests had no larger supercell and no relaxation in the hybrid."}, "notes": ["Charges from +1 to −1 were calculated, in a supercell of 54 atoms whose images lie 13.0 Å apart. There, at one mean-value k-point, away from Γ, VASP relaxed seven defect structures with PBEsol, and then, with r²SCAN+rVV10, the best at each charge that the defect held. A relaxation stops, often at its first step in the second functional, once it is predicted to gain under 4 meV more in the first or 8 meV in the second, and that gain is counted. One that runs out of steps may have up to 50 meV left. The size correction (after Kumagai and Oba) uses a static permittivity of over 200.", "Spin–orbit coupling is left out, and could move a level in the 6p shell of Bi by half an eV or more, though hardly one in its 6s shell.", "A DX centre isn't ruled out, since the search has missed that deep state of charge −1 in other such donors. Only the nearest neighbours are listed, so longer bonds may be left out.", "A shallow level's depth isn't the hybrid's own, since the model takes its mass and permittivity from the study in r²SCAN.", "The remaining notes are on the crystal's structure and ground state.", "Without spin–orbit coupling, the gap in r²SCAN+rVV10 of a compound of Pb, Bi or Po can be far wider than the real one, as it is in PbTe and Bi₂Te₃.", "With spin–orbit coupling a gap in r²SCAN+rVV10 is usually too narrow, so it needn't be nearer the real one than the gap without."], "caution": "Some of these results are doubtful; see the notes after them.", "structure": {"cell": {"a": 6.14}, "sites": [["Pb", "4a", 0, 0, 0], ["Se", "4b", 0.5, 0.5, 0.5]], "relaxed_in": "r²SCAN+rVV10", "starting_structure": "a measured one from the Crystallography Open Database"}, "values": {"host_band_gap_eV": 0.72, "stable_charges": [1, 0], "further_charges_may_be_stable": true, "transition_levels": [{"charges": "+1/0", "above_valence_band_eV": 0.72, "below_conduction_band_eV": 0.0, "kind": "shallow donor"}]}, "ground_state": {"method": "r²SCAN+rVV10", "program": "our DFT code", "energy_above_hull_meV_per_atom": 0, "magnetic_order": "none"}, "notes_on_the_results": {"notes": ["VASP then relaxed the perfect cell and two of the defect's structures in HSE06, on the same lattice but without dispersion forces. The perfect cell's atoms hardly moved. The valence-band top is the perfect cell's highest level, moved by r²SCAN's step from its k-point to the true top, and the gap of 0.7 eV is HSE06's by our DFT code. Spin–orbit coupling is left out, and may narrow that gap by up to about 1 eV.", "With r²SCAN+rVV10, VASP also relaxed the states that are stable or nearly so in a larger supercell, of 128 atoms whose images lie 17.4 Å apart, and corrected them likewise. That changed their energies by −0.01 eV at +1. HSE06 wasn't run in that cell, and its energies at those charges are given the same changes.", "As the Fermi level rises through the gap, the defect's charge goes from +1 to 0. (+1/0) is shallow: no deeper state of its electron was found, and a hydrogen-like model with a calculated band mass of 0.17 free-electron masses binds it by under 0.01 eV. No negative state was found to be stable in the gap.", "Counting from the valence-band top, the study from r²SCAN+rVV10's energies, in the same gap, has (+1/0) shallow, under 0.01 eV from the conduction-band bottom by a hydrogen-like model.", "At a charge of +1, it has 6 Se at 2.92 to 2.96 Å, where Pb had 6 Se at 3.07 Å.", "In HSE06 some of the charge is in a band at a charge of 0, so that state is left out.", "The defect's own relaxation in HSE06 gained 0.01 eV at +1.", "These further numbers aren't settled. A state at a charge of 0 isn't counted, since some of the charge is in a band. If it is counted, then by HSE06's own states, at +1 and 0, (+1/0) lies 0.22 eV inside the conduction band. The energy of so spread an electron depends on the cell. At its one k-point, the perfect crystal's lowest empty level lies 0.42 eV above the conduction-band bottom, and the electron gains up to 0.08 eV by exchange with itself.", "The remaining notes are on the crystal's structure and ground state.", "An estimate puts this formula's other structure higher. It rests on a stored DFT result in our DFT code's r²SCAN+rVV10."]}, "run_times": {"this_property": ["Our DFT code, r²SCAN single point, 2 runs (2 atoms): 3 s (6×6×6 k-mesh) and 5 s (9×9×9 k-mesh) on 4 vCPUs.", "Our DFT code, r²SCAN single point with band energies, 3 runs (2 atoms, 7×7×7 k-mesh): from 3 s (bands at 3 k-points) to 5 s (bands at 4 k-points) on 4 vCPUs, summing to 13 s.", "Our DFT code, HSE06 single point (2 atoms, 6×6×6 k-mesh): 5 s on 16 vCPUs (AMD EPYC).", "Our DFT code, r²SCAN DFPT Γ-point phonons, permittivity and Born charges with their ground state (2 atoms, 9×9×9 k-mesh, 9×9×9 k-mesh for the density and further k-points of its own for the field's response): 30 s on 4 vCPUs (Intel Xeon).", "Our DFT code, r²SCAN DFPT Γ-point phonons with their ground state (2 atoms, 14×14×14 k-mesh): 6 s on 16 vCPUs (AMD EPYC).", "pydefect, finite-size charge corrections, 8 runs: 2 s each on 4 vCPUs, summing to 16 s.", "Its runs, timed or not, include those on the perfect crystal, and the semilocal search for the defect's structures."]}}